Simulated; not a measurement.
{"step": "SiHCl3* → SiCl3* + H*", "covered_by": "F*, 18 in the cell, or 13.2 a nm²", "face": "C54-TiSi₂(111)", "about": "Part of a network of reactions for the thermal atomic layer deposition of TiSi2 on itself. The slab was cut from the crystal at rev-vdW-DF2's lattice (a = 4.805, b = 8.267, c = 8.541 Å), and is 6.9 Å thick, with its lowest 42% of atoms held and Si outermost. In rev-vdW-DF2 it had the lowest surface energy of 26 endings of 9 low-index faces that aren't polar, each in its smallest cell, at chemical potentials midway between those of the film's equilibria with its two neighbouring solids. In rev-vdW-DF2's tests of this slab with Cl, CO and an adatom, a finer k-mesh than the energies' moved an energy of adsorption by up to 0.01 eV (1.1%), a wider cell (where the site was the same) by 0.006 eV (0.5%), and more held layers by 0.04 eV (3.5%), where the percentages are of those energies' mean size. The film is taken to be this form of the crystal, though it may grow in another, or be amorphous.", "method": "Plane-wave PAW DFT in our DFT code. rev-vdW-DF2 made the structures and vibrations, from starts that learned potentials proposed, and r²SCAN+rVV10, optB88-vdW and RPBE are single points on those structures. optB88-vdW is close kin to rev-vdW-DF2, so their agreement shows little. RPBE has no dispersion, so it binds large fragments too weakly, to the slab and to each other. A star marks what is adsorbed. Energies are electronic, with no zero-point energy unless they say so. PET-MAD ran with D3 dispersion. The slab is Ti24Si48, with its lowest 30 atoms held, in a cell of 1.36 nm² by 25 Å, with a dipole correction. Its k-mesh is 2×2 shifted for structures and 3×3 for energies, which are extrapolated from a Gaussian smearing of 0.2 eV. Each energy had a search for lower electronic states. rev-vdW-DF2's also tested for a magnet, and the other methods have spin only where it found one. In a bond or a structure the slab's atoms are marked (s) and the layer's (l), and z is from the slab's highest atom under the layer alone. Atoms count as bonded within 1.22 times the sum of their covalent radii plus 0.1 Å, and hollows of different stacking aren't told apart. Wavenumbers are with the slab held still, so by the reduced mass the stretch of a bond to one of its atoms is too low, by up to about half where that atom is much the lighter. The layer is held still too, so the stretch of a heavy atom's bond to one of its light atoms can be several times too low. The layer's copies are spectators, and whatever the equation names is added to them. Every structure has that same count, which stay whole on the slab but are arranged anew, and its energy is taken against the layer alone, as its own search arranged it, which needn't be the lowest way. What is added can squeeze the spectators into the rest of a small cell, which can cost more than on a wide face at this coverage. Only a metal atom that is added, bare or in a complex, may bond to spectators, and not if one of its ligands is their like. Any other bond to one counts as another species, and so as another step. Whether such a layer would form, or last at a process's temperature, isn't tested here. Each reactant and product is at its lowest found, in a cell of its own with the whole layer. But SiHCl3* was sought by landing the free molecule, so a lower form may lie behind a barrier. A path may pass through such a form, and the values still count from the given one.", "the_layer_alone_in_rev-vdW-DF2": {"copies_by_their_bonds": {"F to 1 Si and 1 Ti": 10, "F to 1 Si": 8}, "it_rebuilds_the_face": "It moves atoms of the slab by up to about 1.6 Å."}, "search": "The learned potential PET-MAD began 18 scans and 40 guesses with the bonds half made, tried tops in 112 further arrangements of the spectators, and refined the lowest. DFT tried 2 of its lowest paths, and a lower one may exist. Moves between sites, of the spectators too, are taken to be faster than the step.", "known_errors": ["Against 15 barriers of small molecules on Ru, Rh, Ir and NiAl, derived from measurements (three are those of functionals that match molecular beams, one of them RPBE), the mean absolute error was 0.41 eV (46% of the mean size) in rev-vdW-DF2, 0.50 (55%) in r²SCAN+rVV10, 0.35 (39%) in optB88-vdW and 0.16 (18%) in RPBE. On average rev-vdW-DF2 put the 7 from the gas 0.56 eV (77%) too low, the 5 splittings on the surface 0.29 eV (31%) too low and the 3 recombinations 0.28 eV (22%) too high. In rev-vdW-DF2, 29 differences between them of over 0.2 eV (0.87 on average) were 58% off, and 86% had the right sign. So rev-vdW-DF2 missed our pass mark (0.2 eV and 25%, with differences under 50% off and 85% right in sign). RPBE met it. Trends between faces are barely tested. No measured case had a halogen, a precursor or a large ligand, or was on Mo or a silicide.", "That check is of clean faces. Among spectators only two values were checked, water's binding among O on Ru and CO's barrier to burning among O on Rh (with 0.44 of a layer, against the measured 0.5), and the mean absolute error was 0.18 eV (20% of the mean size) in rev-vdW-DF2, 0.33 (37%) in r²SCAN+rVV10, 0.18 (21%) in optB88-vdW and 0.27 (30%) in RPBE. These are too few for a pass.", "A lower arrangement may exist. A fragment that is no step's reactant has seldom had such a start.", "Of 161 random states and tops on covered faces, a search twice as long from another seed found one lower by over 0.1 eV for 29 (18%), by 1.12 eV at most, and only a higher one for 25. It found one for 1 of the 2 that had none.", "In 14 random cases with no spin in the narrower cells, VASP's r²SCAN+rVV10 gave the saddles' heights over their two ends within 0.008 eV of this program's on average (1.0% of their mean size), and 0.04 eV at worst."], "outcome": "The top is a saddle that was converged on DFT's forces, with a negative curvature along its mode. DFT relaxations from its two sides gave the structures before and after it. Those could stop at 0.05 eV/Å, so either may be a shelf and no true minimum.", "top_above_the_free_molecule_eV": {"covered": {"r²SCAN+rVV10": 1.1, "optB88-vdW": 0.97, "RPBE": 2.34, "signs": "agree"}}, "in_rev-vdW-DF2": {"apart": {}, "along_the_path": {"before": {"eV_against_the_top_on_the_structures_mesh": -1.44, "parting_Si2–H3_Å": 1.48, "bonded": "it lies clear of the slab"}, "top": {"eV_against_the_top_on_the_structures_mesh": 0.0, "parting_Si2–H3_Å": 2.0, "bonded": "H to 1 Si and 1 Ti"}, "after": {"eV_against_the_top_on_the_structures_mesh": -1.01, "parting_Si2–H3_Å": 2.97, "bonded": "Si to 1 Si; H to 1 Si and 2 Ti"}}, "at_the_top": {"bonds_to_the_slab_Å": {"H3–Si(s)": [1.62], "H3–Ti(s)": [2.13]}, "own_bonds_Å": {"Cl1–Si2": 2.06, "Si2–Cl4": 2.05, "Si2–Cl5": 2.05}, "bader_charge_e": -0.42, "bader_charges_e": {"Cl1": -0.68, "Si2": 2.19, "H3": -0.58, "Cl4": -0.66, "Cl5": -0.69}, "work_function_eV": {"the_layer_alone": 5.9, "with_it": 5.88}, "wavenumbers_cm-1": "830i 51 63 65 69 85 99 173 176 233 428 542 554 579 1514", "to_the_nearest_spectators_Å": ["Cl5–F(l) 3.01", "Cl5–F(l) 3.12", "Si2–F(l) 3.13"], "structure_Å": "Cl1 0.00 0.00 1.93; Si2 0.95 -1.68 1.20; H3 0.30 -1.16 -0.62; Cl4 2.66 -1.90 2.31; Cl5 -0.23 -3.32 1.54; Ti(s) -0.87 -0.24 -2.16; Si(s) 1.14 -1.70 -1.90; F(l) -2.70 -3.38 -0.18; F(l) 1.55 -5.04 -0.37; F(l) 3.24 -3.20 -0.30"}}, "notes": ["In rev-vdW-DF2 the reactant's state has a rearranged layer and slab, which by themselves lie 0.71 eV below those against which the top is taken. The path wasn't joined to it, so no energy or rate is taken from that state.", "The clean face's top is no saddle.", "Where a top lies below the reactants or the products, the barrier is only the rise to the higher of those."], "doubts": ["Some of these results are doubtful; see the notes after them."], "notes_on_the_results": {"doubts": ["The top, with the layer, moves an atom of the slab by about 2.15 Å, so it doesn't simply lie on the face as that was cut.", "The layer itself may not last. In rev-vdW-DF2 a structure of it in which one of the slab's atoms left its site lay 0.96 eV lower, and was set aside."]}, "run_times": ["a search for a fragment's layers with the learned potential PET-MAD (102 atoms): 4,499 s on 16 vCPUs (AMD EPYC).", "anneals by molecular dynamics, and relaxations with a learned potential, and not DFT (90 atoms): 86 s on one shared H100.", "relaxations with a learned potential, and not DFT (90 atoms): 2 s on one shared H100.", "rev-vdW-DF2 relaxation of a slab in our DFT code, 5 runs (90 atoms): 73 to 214 s each on 16 vCPUs (AMD EPYC).", "rev-vdW-DF2 single point on a slab in our DFT code, with a search for lower electronic states, 6 runs (90 to 95 atoms): 20 to 377 s each on 16 vCPUs (AMD EPYC, Intel Xeon).", "a search for a fragment's poses with the learned potential PET-MAD (77 atoms): 491 s on 16 vCPUs (AMD EPYC).", "a search for a step's saddles with the learned potential PET-MAD, 2 runs (77 to 95 atoms): 1,302 to 2,581 s each on 16 vCPUs (AMD EPYC, Intel Xeon).", "a search for a fragment's poses among spectators with the learned potential PET-MAD (95 atoms): 1,226 s on 16 vCPUs (AMD EPYC).", "rev-vdW-DF2 search for a saddle and its ends in our DFT code, with the learned potential PET-MAD choosing the steps (95 atoms): 536 s on 16 vCPUs (AMD EPYC).", "r²SCAN+rVV10 single point on a slab in our DFT code, with a search for lower electronic states, 3 runs (90 to 95 atoms): 116 to 194 s each on 16 vCPUs (AMD EPYC, Intel Xeon).", "optB88-vdW single point on a slab in our DFT code, with a search for lower electronic states, 3 runs (90 to 95 atoms): 35 to 69 s each on 16 vCPUs (AMD EPYC, Intel Xeon).", "RPBE single point on a slab in our DFT code, with a search for lower electronic states, 3 runs (90 to 95 atoms): 34 to 86 s each on 16 vCPUs (AMD EPYC, Intel Xeon).", "rev-vdW-DF2 force constants of an adsorbate by finite differences in our DFT code (95 atoms): 505 s on 16 vCPUs (Intel Xeon)."]}